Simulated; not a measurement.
{"formula": "HfPt8Cu2", "space_group": "C2/m", "property": "Bader charges", "method": {"name": "r²SCAN, with Bader's analysis of the density", "program": "our DFT code", "known_error": "In our tests on over 100 crystals, our DFT code's and VASP's mean charges of an element differed by 0.01 e in the median, and by about 0.3 e at most, in perchlorates, where our DFT code's match a calculation with all the electrons."}, "notes": ["Sites are numbered by element in the order of the structure's list, and are given only where an element's atoms differ by 0.05 e or more.", "A Bader charge is not an oxidation state: in a salt it's usually smaller, and in an alloy it also counts how the atoms share the space.", "Our own script averages the atoms' charges, and gives any maximum of the density on a bond between two like atoms of a non-metal or metalloid to those atoms.", "Electrons between the atoms, as in an electride, count as an atom's unless the density has a maximum there.", "The values leave out spin–orbit coupling."], "values": {"mean_charges_e": {"Hf": 2.01, "Pt": -0.36, "Cu": 0.42}, "charges_of_unlike_sites_e": {"Pt1": -0.34, "Pt2": -0.31, "Pt3": -0.42, "Pt4": -0.36}, "mean_basin_volumes_Å3": {"Hf": 11.0, "Pt": 16.7, "Cu": 10.5}}, "structure": {"cell": {"a": 14.079, "b": 3.942, "c": 6.232, "beta": 106.59}, "sites": [["Hf", "2a", 0, 0, 0], ["Pt", "4i", 0.0972, 0, 0.4543], ["Pt", "4i", 0.1834, 0, 0.9193], ["Pt", "4i", 0.3612, 0, 0.8098], ["Pt", "4i", 0.4521, 0, 0.2765], ["Cu", "4i", 0.274, 0, 0.3652]], "relaxed_in": "r²SCAN", "starting_structure": "a calculated one from the Alexandria database"}, "ground_state": {"method": "r²SCAN", "program": "our DFT code", "energy_above_hull_meV_per_atom": 59, "magnetic_order": "none"}, "run_times": {"this_property": ["Our DFT code, r²SCAN single point with Bader charges (11 atoms, 600 k-points): 39 s on 16 vCPUs (Intel Xeon)."]}}